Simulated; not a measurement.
{"formula": "Ga2Se3", "space_group": "I4_1md", "property": "quasiparticle band gap", "method": {"name": "G₀W₀ from r²SCAN, without phonons or spin–orbit coupling, but for the values that name the coupling", "program": "dft", "known_error": "In our tests on 44 semiconductors without heavy atoms, none an oxide, G₀W₀ from r²SCAN missed the measured band gap by 0.15 eV on average, and was more often too wide."}, "notes": ["For the gap with spin–orbit coupling, each band edge is moved as the coupling moves it in r²SCAN.", "Excitons absorb light below this gap: by some tens of meV in a covalent semiconductor, by up to several tenths of an eV in an oxide, and by 1 to 4 eV where molecular ions or separate groups, such as NO₂⁻ or VO₄³⁻, hold them.", "The DFT code gives the quasiparticle levels, and our own scripts extrapolate them in plane waves and k-points and interpolate them onto a denser mesh of k-points.", "Coordinates of k are in the reciprocal axes of the conventional cell."], "caution": "The crystal's structure or ground state is in some doubt; see the notes after the results.", "values": {"band_gap_eV": 3.33, "gap_type": "direct", "valence_top_at": "Γ", "conduction_bottom_at": "Γ", "least_direct_gap_eV": 3.33, "numerical_error_eV": 0.07, "quasiparticle_weight_at_valence_top": 0.78, "quasiparticle_weight_at_conduction_bottom": 0.8, "gap_between_the_same_states_in_r²SCAN_eV": 2.35, "gap_between_the_same_states_with_bare_exchange_eV": 8.5, "band_gap_with_spin_orbit_eV": 3.24, "least_direct_gap_with_spin_orbit_eV": 3.24}, "measured": ["Measured on Ga2Se3 (phase not stated): band gap 1.9 eV.", "Measured on Ga2Se3 (Cc): band gap 2.28 eV (optical absorption edge).", "Measured on Ga2Se3 (β, Cc): band gap 2.04 eV (77 K, indirect, electroabsorption).", "Measured on Ga2Se3 (α, sphalerite, F-43m): smallest direct gap 2.1 eV."], "structure": {"cell": {"a": 7.072, "c": 10.95}, "sites": [["Ga", "8b", 0, 0.2328, 0], ["Se", "4a", 0, 0, 0.6212], ["Se", "8b", 0, 0.2454, 0.22]], "relaxed_in": "r²SCAN+rVV10", "starting_structure": "a calculated one from the Open Quantum Materials Database"}, "ground_state": {"method": "r²SCAN+rVV10", "program": "dft", "energy_above_hull_meV_per_atom": 27, "band_gap_eV": 2.28, "magnetic_order": "none"}, "notes_on_the_results": {"notes": ["G₀W₀ starts from r²SCAN without rVV10, whose gap on this structure is 2.33 eV.", "In r²SCAN+rVV10 the conduction-band bottom lies elsewhere, at the zone-boundary point k = (0.5, 0, 0.5). G₀W₀ puts the band there 0.09 eV above its own bottom.", "On 16 k-points, with the screening and the empty bands cut off at 100 eV, G₀W₀'s gap is an unconverged 3.23 eV. Extrapolating the mesh, from 8 and 16 points, changes that by +0.06 eV. Extrapolating the basis, by runs with harder PAW files and cutoffs of up to 260 eV on a coarser mesh, and by a remainder that is fitted to higher cutoffs in small cells, changes it by +0.03 eV. The numerical error is about ±0.07 eV, mostly from the k-mesh.", "The remaining notes are on the crystal's structure and ground state.", "The crystal lies 27 meV per atom above another structure of this formula, a measured one (COD 2020137) in space group Cc."]}, "run_times": {"this_property": ["G₀W₀@r²SCAN quasiparticle energies with their ground state, 5 runs (10 atoms): from 13 s (4 k-points, 696 bands, 100 eV screening cutoff) to 49 s (4 k-points, 1,408 bands, 165 eV screening cutoff) on 4 vCPUs (AMD EPYC), summing to 2.2 min.", "G₀W₀@r²SCAN quasiparticle energies with their ground state (10 atoms, 4 k-points, 2,697 bands, 260 eV screening cutoff): 54 s on 16 vCPUs (AMD EPYC).", "r²SCAN+rVV10 single point with band energies (10 atoms, 75 k-points, bands at 2 k-points): 9 s on 4 vCPUs (AMD EPYC).", "r²SCAN single point, 2 runs (10 atoms): 11 s (75 k-points) and 15 s (144 k-points) on 4 vCPUs (AMD EPYC).", "r²SCAN single point with band energies, 2 runs (10 atoms, 75 k-points): 15 s (bands at 18 k-points) and 20 s (bands at 42 k-points) on 4 vCPUs (AMD EPYC).", "r²SCAN+SOC single point with band energies (10 atoms, 75 k-points, with a search for the band edges over many further k-points): 20 s on 16 vCPUs (AMD EPYC).", "Together these used 33 vCPU-minutes."]}}